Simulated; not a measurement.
{"formula": "Cs3Tl2Br5Cl2", "space_group": "I4/mmm", "property": "optical response and colour of a metal", "method": {"name": "r²SCAN+rVV10", "program": "dft", "known_error": "In our tests on 21 metals, its reflectance near 633 nm missed the measured one by 4 percentage points in the median, but by 19 to 28 in copper, TiN and AuAl₂, and in an earlier test by 38 in VN."}, "notes": ["The spectrum is that of independent particles, without local fields or spin–orbit coupling. The free electrons' damping isn't calculated, but taken as 0.1 eV. The transitions between bands are smeared by 0.1 eV, and their lifetimes, which would smooth peaks and dips, are left out.", "A reflectance is a flat surface's at normal incidence, and the colour is that of its mirror reflection in daylight. They and ε are means over polarisations. The film is free-standing and has that mean ε, and the sunlight is AM1.5G. The sphere is far smaller than the wavelength, and a value for a range is a mean over photon energy.", "The lowest plasmon is taken as the first energy at which ε₁ rises through zero with an ε₂ under 2, or under 5 if that zero is sharp. The strongest peak of energy loss can lie far higher."], "caution": "Some of these results are doubtful; see the notes after them.", "structure": {"cell": {"a": 5.671, "c": 28.854}, "sites": [["Cs", "2a", 0, 0, 0], ["Cs", "4e", 0, 0, 0.1843], ["Tl", "4e", 0, 0, 0.397], ["Br", "2b", 0, 0, 0.5], ["Br", "8g", 0, 0.5, 0.0987], ["Cl", "4e", 0, 0, 0.3009]], "relaxed_in": "r²SCAN+rVV10", "starting_structure": "a calculated one from the Alexandria database"}, "values": {"unscreened_plasma_energy_of_free_electrons_eV": 2.36, "least_unscreened_plasma_energy_over_polarisations_eV": 0.08, "polarisation_of_plasmon_and_onset": "across c", "lowest_plasmon_eV": 1.45, "interband_onset_eV": 2.13, "width_of_clear_window_above_plasmon_eV": 0.68, "reflectance_percent": {"450 nm": 9, "550 nm": 11, "633 nm": 8, "650 nm": 7}, "permittivity_at_633_nm": {"ε1": 3.1, "ε2": 0.36}, "interband_ε2": {"0.5 eV": 6.3, "0.75 eV": 0.69, "1 eV": 0.0, "1.25 eV": 0.0, "1.5 eV": 0.0, "2 eV": 0.42, "3 eV": 1.2, "5 eV": 0.78}, "colour_CIELAB": {"L*": 38, "a*": -5, "b*": 3, "C*": 6}, "sunlight_absorbed_by_an_opaque_piece_percent": 73, "daylight_through_a_10_nm_film_percent": 86, "width_of_hyperbolic_range_eV": 0.49, "absorption_of_a_small_sphere_in_water_um2_per_um3": {"400 to 700 nm": 6.5, "700 to 1350 nm": 18}, "mean_interband_ε2_from_800_to_2500_nm": 1.2}, "ground_state": {"method": "r²SCAN+rVV10", "program": "dft", "energy_above_hull_meV_per_atom": 50, "magnetic_order": "none"}, "notes_on_the_results": {"notes": ["The free electrons' plasma energy is 2.36 eV (2.9 across c and 0.1 along c). The plasmon is given for light polarised across c, where the crystal conducts best. With the transitions between bands, the lowest plasmon lies at 1.45 eV, where that polarisation's ε₁ rises through zero and ε₂, with the free electrons' part, is 0.27. By axis, the lowest plasmons are: 1.45 eV across c and 0.91 eV along c.", "Up to 8 eV, the mean ε₂ of the transitions between bands has local peaks of 7.5 at 0.6 eV, 1.4 at 2.4 eV and 2.2 at 3.5 eV. For light polarised across c, the ε₂ of the transitions between bands first reaches 1 at 2.13 eV. It stays under 1 from the plasmon up to 2.13 eV, which is a clear window of 0.68 eV.", "At 633 nm, depending on the polarisation, it reflects 5% across c and 13% along c, a contrast of 7 points by the unrounded values.", "Between 0.5 and 5 eV, a small sphere of it in water absorbs with its most prominent peak at 1.07 eV, where its cross-section for each volume is 112 μm² per μm³ and ε is −3.5 + 0.68i for the polarisation that absorbs most. The sphere's plasmon needs ε₁ near −3.5 and a small ε₂.", "From 0.91 eV to 1.40 eV the crystal is hyperbolic: ε₁ is negative for one polarisation and positive for another, and in both larger in size than ε₂. The loss matters least at 0.91 eV, where ε is −6.3 + 1.1i across c and 0.08 + 0.01i along c. Its lower end is set by the positive ε₁, and just beyond it ε is −6.5 + 1.1i across c. Its upper end is set by the negative ε₁, and just beyond it ε is −0.26 + 0.30i across c.", "Along the direction that has next to no free electrons, ε₁ is negative near 0.8 eV, just above a strong transition between bands. Local fields would move that resonance up, and its lifetime, which the smearing here gives no far tail, would weaken it. So a contrast, a colour or a hyperbolic range that rests on it is unreliable.", "The remaining notes are on the crystal's structure and ground state.", "In our runs, under 1% of the halogen-rich crystals that began from a measured structure were metals without moments. So the real crystal may distort, split its valences or take moments, and have a gap, though HSE06 seldom opened one in such a metal's own structure."]}, "run_times": {"this_property": ["r²SCAN+rVV10 single point with independent-particle optics (12 atoms, 128 k-points, 64-point k-mesh for the optics, 174 bands, k·p interpolation between the k-points): 2.3 min on 4 vCPUs (Intel Xeon)."]}}